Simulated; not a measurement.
{"formula": "C4H14CaN2O7", "space_group": "P-1", "property": "orbital make-up of the electronic states", "method": {"name": "r²SCAN+rVV10, with Löwdin's projections of the states", "program": "our DFT code", "known_error": "In our tests on 61 crystals, our DFT code and VASP agreed within 0.05 eV on a centre and 1 point on a share nine times in ten, but another choice of orbitals often changes a share by 10 to 60% of itself, and typically moves a centre by 0.1 eV, or by 0.3 for an early metal's d and 0.7 for a metal's p."}, "notes": ["Our DFT code projects the states on free atoms' orbitals, made orthogonal by Löwdin's method, and our own script averages over energy, so counts and shares are approximate.", "A shell's centre is the mean energy of the middle 80% of its filled states, over all its element's atoms, and its marks are the means around their 10% and 90% points. Its count includes its share of the bonds, so a formally empty shell has one too.", "What a shell has below the lowest energy that is counted, as in the 2s bands of N, O and F, is left out, so its count can be short.", "Energies are from the valence-band top, and states are counted down to −12 eV. A shell may have gaps between its marks, so its centre is a mean and needn't be a level. Weight in a distant band can pull a mark far out, and the centre too.", "The shares of the highest filled and the lowest empty state are means over any states that are degenerate with them. Those within 0.3 eV can differ, since a flatter band nearby can outweigh that state.", "The rest of the states lies in shells that aren't named, such as most elements' outer s, or in no orbital, as between the atoms. Most metals' empty p shells aren't projected on, so their neighbours' counts and shares take in part of that weight.", "The empty d shell of Ca is projected on for the shares, and not for the counts.", "The d shell of Ca is wide enough to take in part of the neighbours' states, so its weight in the filled states can be too high.", "The remaining notes are on the crystal's structure and ground state.", "The gap in r²SCAN+rVV10 is typically 20 to 30% too narrow, by our tests."], "caution": "The crystal's structure or ground state is in some doubt; see the notes after the results.", "values": {"filled_shells": {"C 2p": {"electrons_per_atom": 2.3, "centre_eV": -5.19, "lower_mark_eV": -7.5, "upper_mark_eV": -1.9}, "O 2p": {"electrons_per_atom": 4.9, "centre_eV": -3.19, "lower_mark_eV": -7.3, "upper_mark_eV": -0.6}, "N 2p": {"electrons_per_atom": 4.1, "centre_eV": -3.86, "lower_mark_eV": -7.3, "upper_mark_eV": -0.4}, "H 1s": {"electrons_per_atom": 0.5, "centre_eV": -5.82, "lower_mark_eV": -8.2, "upper_mark_eV": -2.3}}, "shares_within_0.3_eV_of_the_valence_band_top_percent": {"O 2p": 57, "N 2p": 25, "C 2p": 8, "H 1s": 4, "Ca 3d": 2, "the rest": 5}, "shares_within_0.3_eV_of_the_conduction_band_bottom_percent": {"H 1s": 30, "C 2p": 27, "O 2p": 16, "Ca 3d": 1, "N 2p": 1, "the rest": 25}, "shares_of_the_highest_filled_state_percent": {"O 2p": 50, "N 2p": 31, "C 2p": 9, "H 1s": 3, "Ca 3d": 2, "the rest": 5}, "shares_of_the_lowest_empty_state_percent": {"H 1s": 32, "C 2p": 26, "O 2p": 14, "Ca 3d": 1, "N 2p": 1, "the rest": 25}}, "structure": {"cell": {"a": 5.936, "b": 9.491, "c": 9.144, "alpha": 82.14, "beta": 88.54, "gamma": 76.95}, "sites": [["Ca", "2i", 0.2181, 0.1137, 0.3866], ["C", "2i", 0.1108, 0.8863, 0.8977], ["C", "2i", 0.0331, 0.2186, 0.0327], ["C", "2i", 0.1628, 0.4727, 0.2847], ["C", "2i", 0.4211, 0.4066, 0.3055], ["O", "2i", 0.0628, 0.9438, 0.7657], ["O", "2i", 0.1526, 0.8622, 0.4708], ["O", "2i", 0.2705, 0.9088, 0.9717], ["O", "2i", 0.4006, 0.7708, 0.2349], ["O", "2i", 0.3936, 0.056, 0.6354], ["O", "2i", 0.4412, 0.5176, 0.7484], ["O", "2i", 0.4782, 0.2792, 0.3747], ["N", "2i", -0.0237, 0.619, 0.6334], ["N", "2i", 0.2566, 0.1893, 0.1072], ["H", "2i", -0.0656, 0.3282, 0.048], ["H", "2i", 0.1296, 0.5854, 0.3099], ["H", "2i", -0.0268, 0.6097, 0.5242], ["H", "2i", 0.2033, 0.824, 0.3778], ["H", "2i", 0.1455, 0.5869, 0.668], ["H", "2i", 0.124, 0.4823, 0.1669], ["H", "2i", 0.0449, 0.2127, 0.9138], ["H", "2i", 0.2758, 0.8063, 0.5413], ["H", "2i", 0.2753, 0.0154, 0.6968], ["H", "2i", 0.3451, 0.8172, 0.134], ["H", "2i", 0.3406, 0.2698, 0.0731], ["H", "2i", 0.4379, 0.1302, 0.6879], ["H", "2i", 0.3595, 0.0992, 0.0721], ["H", "2i", 0.4601, 0.665, 0.2324]], "relaxed_in": "r²SCAN+rVV10", "starting_structure": "a measured one from the Crystallography Open Database"}, "ground_state": {"method": "r²SCAN+rVV10", "program": "our DFT code", "energy_above_hull_meV_per_atom": 76, "magnetic_order": "none"}, "notes_on_the_results": {"notes": ["The remaining notes are on the crystal's structure and ground state.", "The crystal's relaxation moved far from the starting structure."]}, "run_times": {"this_property": ["Our DFT code, r²SCAN+rVV10 single point with density of states, 2 runs (56 atoms, 45 k-points, 360-point k-mesh for the density of states): 1.7 to 1.9 min each on 16 vCPUs (AMD EPYC).", "Of these, the runs added for the analysis of the shells (methods run: r²SCAN+rVV10) used 30 vCPU-minutes.", "Of these, the runs added for the analysis of the band edges (methods run: r²SCAN+rVV10) used 27 vCPU-minutes.", "A calculation may also rest on runs that weren't added for it."]}}